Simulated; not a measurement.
{"formula": "S", "space_group": "P2_12_12_1", "property": "orbital make-up of the electronic states", "method": {"name": "r²SCAN+rVV10, with Löwdin's projections of the states", "program": "our DFT code", "known_error": "In our tests on 61 crystals, our DFT code and VASP agreed within 0.05 eV on a centre and 1 point on a share nine times in ten, but another choice of orbitals often changes a share by 10 to 60% of itself, and typically moves a centre by 0.1 eV, or by 0.3 for an early metal's d and 0.7 for a metal's p."}, "notes": ["Our DFT code projects the states on free atoms' orbitals, made orthogonal by Löwdin's method, and our own script averages over energy, so counts and shares are approximate.", "A shell's centre is the mean energy of the middle 80% of its filled states, over all its element's atoms, and its marks are the means around their 10% and 90% points. Its count includes its share of the bonds, so a formally empty shell has one too.", "Energies are from the valence-band top, and states are counted down to −17 eV. A shell may have gaps between its marks, so its centre is a mean and needn't be a level. Weight in a distant band can pull a mark far out, and the centre too.", "The shares of the highest filled and the lowest empty state are means over any states that are degenerate with them. Those within 0.3 eV can differ, since a flatter band nearby can outweigh that state.", "The rest of the states lies in shells that aren't named, such as most elements' outer s, or in no orbital, as between the atoms.", "The remaining notes are on the crystal's structure and ground state.", "A crystal with this formula and space group has been made, but this one began from another, predicted structure, and needn't have the same arrangement of atoms.", "Another structure of this formula, a measured one (COD 9011362) in space group Fddd, made of separate S₈ molecules, lies 29 meV per atom below the crystal.", "The gap in r²SCAN+rVV10 is typically 20 to 30% too narrow, by our tests."], "caution": "The crystal's structure or ground state is in some doubt; see the notes after the results.", "values": {"filled_shells": {"S 3p": {"electrons_per_atom": 4.1, "centre_eV": -3.78, "lower_mark_eV": -9.3, "upper_mark_eV": -1.0}}, "shares_within_0.3_eV_of_the_valence_band_top_percent": {"S 3p": 97, "the rest": 3}, "shares_within_0.3_eV_of_the_conduction_band_bottom_percent": {"S 3p": 77, "the rest": 23}, "shares_of_the_highest_filled_state_percent": {"S 3p": 97, "the rest": 3}, "shares_of_the_lowest_empty_state_percent": {"S 3p": 77, "the rest": 23}}, "structure": {"cell": {"a": 7.056, "b": 6.782, "c": 8.197}, "sites": [["S", "4a", 0.0083, 0.156, 0.0868], ["S", "4a", 0.2372, 0.576, 0.3041], ["S", "4a", 0.2883, 0.7686, 0.1086], ["S", "4a", 0.2505, 0.0458, 0.2005]], "relaxed_in": "r²SCAN+rVV10", "starting_structure": "a calculated one from the Alexandria database"}, "ground_state": {"method": "r²SCAN+rVV10", "program": "our DFT code", "energy_above_hull_meV_per_atom": 29, "magnetic_order": "none"}, "notes_on_the_results": {"notes": ["The remaining notes are on the crystal's structure and ground state.", "The crystal's relaxation moved far from the starting structure."]}, "run_times": {"this_property": ["Our DFT code, r²SCAN+rVV10 single point with density of states (16 atoms, 48 k-points, 448-point k-mesh for the density of states): 36 s on 16 vCPUs (AMD EPYC)."]}}